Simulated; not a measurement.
{"formula": "Zr2RuGe2", "space_group": "C2/m", "property": "orbital make-up of the electronic states", "method": {"name": "r²SCAN, with Löwdin's projections of the states", "program": "our DFT code", "known_error": "In our tests on 61 crystals, our DFT code and VASP agreed within 0.05 eV on a centre and 1 point on a share nine times in ten, but another choice of orbitals often changes a share by 10 to 60% of itself, and typically moves a centre by 0.1 eV, or by 0.3 for an early metal's d and 0.7 for a metal's p."}, "notes": ["Our DFT code projects the states on free atoms' orbitals, made orthogonal by Löwdin's method, and our own script averages over energy, so counts and shares are approximate.", "A shell's centre is the mean energy of the middle 80% of its filled states, over all its element's atoms, and its marks are the means around their 10% and 90% points. Its count includes its share of the bonds, so a formally empty shell has one too.", "Energies are from the Fermi level, and states are counted down to −12 eV, or −17 for Zr 4d, Ge 4s and Ge 4p. A shell may have gaps between its marks, so its centre is a mean and needn't be a level. Weight in a distant band can pull a mark far out, and the centre too.", "Densities of states are of both spins, and are converged to about 5%, except beside narrow peaks and in dips. Those at the Fermi level are averaged over about 0.1 eV, so beside a steep edge they take in its tail.", "The rest of the states lies in shells that aren't named, such as most elements' outer s, or in no orbital, as between the atoms. Most metals' empty p shells aren't projected on, so their neighbours' counts and shares take in part of that weight."], "structure": {"cell": {"a": 10.194, "b": 4.093, "c": 9.69, "beta": 118.06}, "sites": [["Zr", "4i", 0.0021, 0, 0.326], ["Zr", "4i", 0.1822, 0, 0.1], ["Ru", "4i", 0.2786, 0, 0.627], ["Ge", "4i", 0.3578, 0, 0.4216], ["Ge", "4i", 0.4766, 0, 0.1224]], "relaxed_in": "r²SCAN", "starting_structure": "a calculated one from the Alexandria database"}, "values": {"filled_shells": {"Zr 4d": {"electrons_per_atom": 3.0, "centre_eV": -2.2, "lower_mark_eV": -6.2, "upper_mark_eV": -0.5}, "Ru 4d": {"electrons_per_atom": 7.4, "centre_eV": -2.66, "lower_mark_eV": -5.0, "upper_mark_eV": -0.9}, "Ge 4s": {"electrons_per_atom": 1.3, "centre_eV": -9.43, "lower_mark_eV": -11.0, "upper_mark_eV": -5.6}, "Ge 4p": {"electrons_per_atom": 2.9, "centre_eV": -3.54, "lower_mark_eV": -6.1, "upper_mark_eV": -1.3}}, "states_at_the_fermi_level_per_eV_per_atom": 0.36, "mean_states_per_eV_per_atom_in_ranges_from_the_fermi_level": {"−1.5 to 0 eV": 0.66, "−0.3 to 0 eV": 0.36, "0 to 0.3 eV": 0.46, "0 to 1.5 eV": 0.51}, "shares_at_the_fermi_level_percent": {"Zr 4d": 55, "Ru 4d": 28, "Ge 4p": 11, "Ge 4s": 1, "the rest": 4}, "states_at_the_fermi_level_per_eV_per_atom_of_its_element": {"Zr 4d": 0.49, "Ru 4d": 0.51, "Ge 4s": 0.006, "Ge 4p": 0.098}}, "ground_state": {"method": "r²SCAN", "program": "our DFT code", "energy_above_hull_meV_per_atom": 60, "magnetic_order": "none"}, "notes_on_the_results": {"notes": ["Within 1.5 eV of the Fermi level the density of states, per eV and atom and averaged over about 0.1 eV, is highest (0.99) at the lower end of that range. Within 1.5 eV of the Fermi level it is lowest (0.28) at +0.90 eV."]}, "run_times": {"this_property": ["Our DFT code, r²SCAN single point with density of states (10 atoms, 10×10×10 k-mesh, 18×18×18 k-mesh for the density of states): 75 s on 16 vCPUs (AMD EPYC)."]}}